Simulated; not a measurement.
{"series": "Permittivity and gap: anatase TiO₂ with n times 1 Be for Ti and 1 W for Ti, in the lowest arrangement found, stress-free", "what_changes": "the share", "about": "These values are gathered from the members' own records, and the series may have further members that aren't given here. A pair of members is compared in the methods that have both. The methods disagree on it if two put it in opposite orders, each by more than any stated margin, and it's otherwise too close to tell if one is within that margin. Signs are counted likewise. A percentage is null where the mean size is within the margin. Agreement between methods doesn't show that they're right.", "quantities": [{"quantity": "1000 over the mean static permittivity", "methods_and_checks": [{"for": ["n = 0"], "about": "DFT in VASP at 0 K, in small ordered cells, from structures that the learned potential PET-MAD proposed. Each functional has its own relaxations. A ferroelectric cell's permittivity is that of one frozen domain. So a dopant or strain that makes it more polar can lower it here, and yet raise it at room temperature, by bringing the Curie point nearer. No such permittivity has a check against measurements. Of the checks against measurements that bear on such cells, r²SCAN+rVV10 passed 1 and missed 2, as the members' records say."}, {"for": ["n = 1 in 16 formula units, Ti₁₄BeWO₃₂", "n = 1 in 8 formula units, Ti₆BeWO₁₆"], "about": "DFT in VASP at 0 K, in small ordered cells, from structures that the learned potential PET-MAD proposed. Each functional has its own relaxations. A ferroelectric cell's permittivity is that of one frozen domain. So a dopant or strain that makes it more polar can lower it here, and yet raise it at room temperature, by bringing the Curie point nearer. No such permittivity has a check against measurements. Of the checks against measurements that bear on such cells, r²SCAN+rVV10 passed 1 and missed 3, as the members' records say. It missed the check of changes with doping and alloying. A doped cell is one arrangement in one shape of cell, either of which can decide the sign of a change."}], "members": [{"member": "n = 0", "r²SCAN+rVV10": 21.0, "PBEsol": 19.3, "LDA": 22.4}, {"member": "n = 1 in 16 formula units, Ti₁₄BeWO₃₂", "note": "By formal charges, its ions' shifts give a polarisation in µC/cm² of 6.4 in r²SCAN+rVV10, 6.2 in PBEsol and 6 in the LDA. Its own record lists a doubt.", "r²SCAN+rVV10": 22.7, "PBEsol": 20.5, "LDA": 24.2}, {"member": "n = 1 in 8 formula units, Ti₆BeWO₁₆", "note": "As the cell repeats, its added Be and W atoms form endless sheets of sites under 4 Å apart. By formal charges, its ions' shifts give a polarisation in µC/cm² of 12.9 in r²SCAN+rVV10, 12.6 in PBEsol and 11.9 in the LDA. Its own record lists a doubt.", "r²SCAN+rVV10": 27.8, "PBEsol": 25.6, "LDA": 29.2}], "agreement": {"margin": 0.4, "all methods": {"on_each_member's_sign": {"agree": 3, "disagree": 0}, "on_each_pair's_order": {"agree": 3, "disagree": 0}}, "PBEsol against r²SCAN+rVV10": {"on_each_member's_sign": {"agree": 3, "disagree": 0}, "on_each_pair's_order": {"agree": 3, "disagree": 0}, "mean_difference": -2.03, "mean_absolute_difference_as_percent_of_the_mean_size": 8.5, "mean_absolute_difference_in_changes_between_members_as_percent_of_their_mean_size": 7.4}, "LDA against r²SCAN+rVV10": {"on_each_member's_sign": {"agree": 3, "disagree": 0}, "on_each_pair's_order": {"agree": 3, "disagree": 0}, "mean_difference": 1.43, "mean_absolute_difference_as_percent_of_the_mean_size": 6.0, "mean_absolute_difference_in_changes_between_members_as_percent_of_their_mean_size": 1.5}}}, {"quantity": "the permittivity between fields of ±1 MV/cm along the most polarisable axis", "methods_and_checks": [{"for": ["n = 0"], "about": "DFT in VASP at 0 K, in small ordered cells, from structures that the learned potential PET-MAD proposed. Each functional has its own relaxations. Of the checks against measurements that bear on such cells, r²SCAN+rVV10 passed none and missed 1, as the members' records say."}, {"for": ["n = 1 in 16 formula units, Ti₁₄BeWO₃₂", "n = 1 in 8 formula units, Ti₆BeWO₁₆"], "about": "DFT in VASP at 0 K, in small ordered cells, from structures that the learned potential PET-MAD proposed. Each functional has its own relaxations. Of the checks against measurements that bear on such cells, r²SCAN+rVV10 passed none and missed 1, as the members' records say. A doped cell is one arrangement in one shape of cell, either of which can decide the sign of a change."}], "members": [{"member": "n = 0", "r²SCAN+rVV10": 57.3, "PBEsol": 62.6, "LDA": 53.1}, {"member": "n = 1 in 16 formula units, Ti₁₄BeWO₃₂", "note": "Its own record lists a doubt.", "r²SCAN+rVV10": 54.3, "PBEsol": 61.1, "LDA": 50.0}, {"member": "n = 1 in 8 formula units, Ti₆BeWO₁₆", "note": "As the cell repeats, its added Be and W atoms form endless sheets of sites under 4 Å apart. Its own record lists a doubt.", "r²SCAN+rVV10": 43.5, "PBEsol": 46.7, "LDA": 39.4}], "agreement": {"margin": 1.6, "all methods": {"on_each_member's_sign": {"agree": 3, "disagree": 0}, "on_each_pair's_order": {"agree": 2, "disagree": 0, "too_close_to_tell": 1}}, "PBEsol against r²SCAN+rVV10": {"on_each_member's_sign": {"agree": 3, "disagree": 0}, "on_each_pair's_order": {"agree": 2, "disagree": 0, "too_close_to_tell": 1}, "mean_difference": 5.1, "mean_absolute_difference_as_percent_of_the_mean_size": 9.9, "mean_absolute_difference_in_changes_between_members_as_percent_of_their_mean_size": 26.1}, "LDA against r²SCAN+rVV10": {"on_each_member's_sign": {"agree": 3, "disagree": 0}, "on_each_pair's_order": {"agree": 3, "disagree": 0}, "mean_difference": -4.2, "mean_absolute_difference_as_percent_of_the_mean_size": 8.1, "mean_absolute_difference_in_changes_between_members_as_percent_of_their_mean_size": 1.4}}}, {"quantity": "the gap, in eV", "methods_and_checks": [{"for": ["n = 0"], "about": "DFT in VASP at 0 K, in small ordered cells, from structures that the learned potential PET-MAD proposed. Each functional has its own relaxations, but for the hybrids and any G₀W₀, which are on the r²SCAN+rVV10 structures. Of the checks against measurements that bear on such cells, HSE06 passed 1 and missed none, as the members' records say."}, {"for": ["n = 1 in 16 formula units, Ti₁₄BeWO₃₂", "n = 1 in 8 formula units, Ti₆BeWO₁₆"], "about": "DFT in VASP at 0 K, in small ordered cells, from structures that the learned potential PET-MAD proposed. Each functional has its own relaxations, but for the hybrids and any G₀W₀, which are on the r²SCAN+rVV10 structures. Of the checks against measurements that bear on such cells, HSE06 passed 1 and missed none, as the members' records say. A doped cell is one arrangement in one shape of cell, either of which can decide the sign of a change."}], "members": [{"member": "n = 0", "r²SCAN+rVV10": 2.55, "PBEsol": 2.14, "LDA": 2.11, "HSE06": 3.69, "dielectric-dependent hybrid": 3.5, "G₀W₀": 3.91}, {"member": "n = 1 in 16 formula units, Ti₁₄BeWO₃₂", "note": "Its own record lists a doubt.", "r²SCAN+rVV10": 2.48, "PBEsol": 2.08, "LDA": 2.03, "HSE06": 3.59, "dielectric-dependent hybrid": 3.5}, {"member": "n = 1 in 8 formula units, Ti₆BeWO₁₆", "note": "As the cell repeats, its added Be and W atoms form endless sheets of sites under 4 Å apart. Its own record lists a doubt.", "r²SCAN+rVV10": 2.57, "PBEsol": 2.17, "LDA": 2.15, "HSE06": 3.7, "dielectric-dependent hybrid": 3.67}], "agreement": {"margin": 0.02, "all methods": {"on_each_member's_sign": {"agree": 3, "disagree": 0}, "on_each_pair's_order": {"agree": 1, "disagree": 0, "too_close_to_tell": 2}}, "PBEsol against r²SCAN+rVV10": {"on_each_member's_sign": {"agree": 3, "disagree": 0}, "on_each_pair's_order": {"agree": 2, "disagree": 0, "too_close_to_tell": 1}, "mean_difference": -0.403, "mean_absolute_difference_as_percent_of_the_mean_size": 15.9, "mean_absolute_difference_in_changes_between_members_as_percent_of_their_mean_size": 11.1}, "LDA against r²SCAN+rVV10": {"on_each_member's_sign": {"agree": 3, "disagree": 0}, "on_each_pair's_order": {"agree": 2, "disagree": 0, "too_close_to_tell": 1}, "mean_difference": -0.437, "mean_absolute_difference_as_percent_of_the_mean_size": 17.2, "mean_absolute_difference_in_changes_between_members_as_percent_of_their_mean_size": 33.3}, "HSE06 against r²SCAN+rVV10": {"on_each_member's_sign": {"agree": 3, "disagree": 0}, "on_each_pair's_order": {"agree": 2, "disagree": 0, "too_close_to_tell": 1}, "mean_difference": 1.13, "mean_absolute_difference_as_percent_of_the_mean_size": 44.5, "mean_absolute_difference_in_changes_between_members_as_percent_of_their_mean_size": 33.3}, "dielectric-dependent hybrid against r²SCAN+rVV10": {"on_each_member's_sign": {"agree": 3, "disagree": 0}, "on_each_pair's_order": {"agree": 1, "disagree": 0, "too_close_to_tell": 2}, "mean_difference": 1.02, "mean_absolute_difference_as_percent_of_the_mean_size": 40.4, "mean_absolute_difference_in_changes_between_members_as_percent_of_their_mean_size": 166.7}}}]}